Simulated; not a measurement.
{"formula": "MgPd8Te2", "space_group": "C2/m", "property": "relaxed structure and formation energy", "method": {"name": "r²SCAN", "program": "dft", "known_error": "On alloys and other crystals with few anions or none in our tests, it missed measured formation enthalpies by 0.05 eV per atom and volumes by 1.5% on average. Its competing phases and elements may have used any of our builds. Put on one zero, their energies agreed within 0.13 meV per atom in nine of ten, but about one magnetic run in fifty ended in another state."}, "notes": ["A learned potential took the relaxation's first steps, and DFT finished it. No distortion of lower symmetry was looked for, except any that an order of spins or orbitals brings, so the crystal may be unstable against one.", "The values with spin–orbit coupling rest on a further run, with no atom moved. All the others leave it out.", "The hull is built from a list of measured and predicted phases of these elements, in the same method. Most of those were relaxed by a learned potential and then loosely by DFT, which in a few left the potential's cell as it was.", "In our tests the cohesive energies of 22 transition metals missed by 0.4 eV per atom on average, and a compound carries its elements' errors in proportion.", "The states at the Fermi level are averaged over about 0.1 eV.", "A label such as Pd1 counts that element's sites, in the structure's order.", "The formation energy is relative to hcp Mg, fcc Pd (ferromagnetic in r²SCAN, unlike the real metal; the moments lower that metal by about 10 meV per Pd atom) and trigonal Te.", "Our list of phases has no other structure of this formula, so none was compared."], "structure": {"cell": {"a": 15.344, "b": 4.089, "c": 6.297, "beta": 109.57}, "sites": [["Mg", "2a", 0, 0, 0], ["Pd", "4i", 0.0842, 0, 0.4572], ["Pd", "4i", 0.1758, 0, 0.9403], ["Pd", "4i", 0.3633, 0, 0.7969], ["Pd", "4i", 0.4642, 0, 0.2556], ["Te", "4i", 0.309, 0, 0.338]], "relaxed_in": "r²SCAN", "before_relaxation": {"source": "a calculated one from the Alexandria database", "space_group": "C2/m", "cell": {"a": 15.115, "b": 4.143, "c": 6.354, "beta": 108.68}, "sites": [["Mg", "2a", 0, 0, 0], ["Pd", "4i", 0.0861, 0, 0.4546], ["Pd", "4i", 0.1767, 0, 0.933], ["Pd", "4i", 0.3587, 0, 0.7983], ["Pd", "4i", 0.4642, 0, 0.2564], ["Te", "4i", 0.3051, 0, 0.3386]]}}, "values": {"formation_energy_eV_per_atom": -0.371, "energy_above_hull_meV_per_atom": 25, "cohesive_energy_eV_per_atom": 3.92, "band_gap_eV": 0.0, "states_at_fermi_level_per_eV_per_atom": 0.39, "unenhanced_sommerfeld_coefficient_mJ_per_K2_per_mol_of_atoms": 0.91, "density_g_per_cm3": 10.09, "volume_Å3_per_atom": 16.92, "magnetic_order": "none", "formation_energy_with_spin_orbit_eV_per_atom": -0.362, "band_gap_with_spin_orbit_eV": 0.0, "states_at_fermi_level_with_spin_orbit_per_eV_per_atom": 0.39, "dimensions_of_bonding": 3, "is_polar": false, "nearest_neighbours_Å": {"Pd–Te": 2.6, "Mg–Pd": 2.73}, "neighbours": {"Mg": "12 Pd at 2.73 to 2.90 Å [cuboctahedron]", "Pd1": "2 Te at 2.67 Å, 1 Mg at 2.73 Å and 8 Pd at 2.76 to 2.98 Å", "Pd2": "3 Te (1 at 2.65 and 2 at 2.75 Å), 8 Pd at 2.82 to 3.29 Å and 1 Mg at 2.84 Å", "Pd3": "3 Te (1 at 2.73 and 2 at 3.22 Å), 7 Pd (6 at 2.78 to 2.87 and 1 at 3.29 Å) and 2 Mg at 2.90 Å [1 more Te at 3.77 Å]", "Pd4": "1 Te at 2.60 Å, 9 Pd at 2.76 to 2.98 Å and 2 Mg at 2.77 Å", "Te": "9 Pd (7 at 2.60 to 2.75 and 2 at 3.22 Å)"}, "lowest_mixture_of_other_formulas": [{"formula": "MgPd5Te", "space_group": "P4/mmm", "share_of_atoms": 0.636, "formation_energy_eV_per_atom": -0.465, "structure_is_from": "OQMD"}, {"formula": "Pd5Te", "space_group": "C2/m", "share_of_atoms": 0.234, "formation_energy_eV_per_atom": -0.208, "structure_is_by_analogy": true}, {"formula": "Pd3Te2", "space_group": "R32", "share_of_atoms": 0.13, "formation_energy_eV_per_atom": -0.398, "structure_is_from": "OQMD"}], "energy_above_that_mixture_meV_per_atom": 25}, "notes_on_the_results": {"notes": ["Through its 2 Te, Pd1 shares edges with 2 Pd, and corners with 12 Pd (Pd–Te–Pd 64 to 159°). Through their 3 Te, Pd2 and Pd3 each share edges with 4 Pd, and corners with 16 Pd (Pd–Te–Pd 56 to 159°). Through its 1 Te, Pd4 shares corners with 8 Pd (Pd–Te–Pd 66 to 132°). That count leaves out Mg.", "The relaxed crystal is itself among the listed phases, one from Alexandria.", "No lower state came from starting with parallel spins."]}, "run_times": {"relaxation_and_ground_state": ["The learned potential PET-MAD, first guess at the structure, which DFT may not use (11 atoms): 7 s on 4 vCPUs (AMD EPYC).", "r²SCAN single point, 2 runs (11 atoms): 19 s (48 k-points, spin-polarised) and 21 s (200 k-points, light settings) on 4 vCPUs (AMD EPYC).", "r²SCAN single point, 3 runs (11 atoms): from 9 s (200 k-points, spin-polarised, light settings) to 15 s (512 k-points) on 16 vCPUs (AMD EPYC), summing to 35 s.", "r²SCAN relaxation (11 atoms, 243 k-points, 5 steps): 17 s on 16 vCPUs (AMD EPYC).", "r²SCAN single point with band energies (11 atoms, 240 k-points, bands at 348 k-points): 21 s on 16 vCPUs (AMD EPYC).", "r²SCAN single point with density of states (11 atoms, 135 k-points, 1,080-point k-mesh for the density of states): 10 s on 16 vCPUs (AMD EPYC).", "r²SCAN+SOC single point with density of states (11 atoms, 135 k-points, 1,080-point k-mesh for the density of states): 65 s on 16 vCPUs (AMD EPYC).", "Together these used 43 vCPU-minutes."]}}